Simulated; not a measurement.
{"formula": "Ba3Ru2O7", "space_group": "I4/mmm", "property": "plasma frequency and Fermi velocity", "method": {"name": "r²SCAN", "program": "The DFT code and BoltzTraP2 26.3.1", "known_error": "In our tests on 28 metals, its plasma frequencies missed the measured ones by 13% in the median and were mostly too high, most of all in the magnets Fe and FeSn, at 1.7 and 2.6 times the measured."}, "notes": ["BoltzTraP2 interpolated the bands from 302 irreducible k-points. The sums over the Fermi surface are at 300 K, without spin–orbit coupling. The plasma frequency is Drude's, unscreened. All electrons are taken to have one mean free path λ, which isn't calculated. Correlations that make electrons heavier are left out.", "These are the figures of the magnetic order that is given, and can change much with that order.", "The remaining notes are on the crystal's structure and ground state.", "Without a U, r²SCAN can turn an insulating oxide or halide with moments into a metal.", "r²SCAN can give a metal moments that are too large, or that the real one lacks, and can choose the wrong order."], "caution": "Some of these results are doubtful; see the notes after them.", "structure": {"cell": {"a": 4.032, "c": 21.226}, "sites": [["Ba", "2a", 0, 0, 0], ["Ba", "4e", 0, 0, 0.1833], ["Ru", "4e", 0, 0, 0.4051], ["O", "2b", 0, 0, 0.5], ["O", "4e", 0, 0, 0.3112], ["O", "8g", 0, 0.5, 0.095]], "relaxed_in": "r²SCAN", "starting_structure": "a calculated one, made by putting other elements into a structure from the Materials Project or the Crystallography Open Database and relaxing it with the learned potential PET-OMat"}, "values": {"plasma_frequency_eV": 2.73, "rms_fermi_velocity_1e5_m_per_s": 5.0, "resistivity_times_mean_free_path_1e-16_ohm_m2": 33.3, "lowest_plasma_frequency_eV": 0.18, "highest_plasma_frequency_eV": 3.34, "resistivity_times_mean_free_path_along_best_axis_1e-16_ohm_m2": 22.3, "resistivity_times_mean_free_path_along_worst_axis_1e-16_ohm_m2": null, "spin_polarisation_of_current_percent": -59}, "ground_state": {"method": "r²SCAN", "program": "dft", "energy_above_hull_meV_per_atom": 10, "magnetic_order": "ferromagnetic", "kind_of_order_is_decided_in_this_method": false}, "notes_on_the_results": {"notes": ["The plasma frequency is 3.34 eV in the ab plane and 0.18 along c, with a root mean square of 2.73.", "The resistivity times λ is 22.3 × 10⁻¹⁶ Ω m² in the ab plane and 6100 along c, with a harmonic mean of 33.3. A product of over 999 isn't given as a value, since it is only rough, and the k-mesh's noise can make it far too low.", "The mean plasma frequency is 1.24 eV for the majority spin and 2.43 eV for the minority spin, which add in squares. In these sums the two spins have 0.02 and 0.15 states per eV and atom, with root-mean-square velocities of 6.73 and 4.73 × 10⁵ m/s. With one relaxation time, the current's spin polarisation is 59%, in favour of the minority spin.", "A plasma frequency under 0.2 eV may be mostly the k-mesh's noise.", "The remaining notes are on the crystal's structure and ground state.", "The magnetic order is undecided, since the lowest states are too close to rank with confidence.", "The ground state leaves out spin–orbit coupling, which is strong on Ru, and can change or remove the moments, and with them the order and any gap."]}, "run_times": {"this_property": ["r²SCAN single point with band energies, 5 runs (12 atoms, 576 k-points, spin-polarised): from 18 s (bands at 60 k-points) to 29 s (bands at 320 k-points) on 16 vCPUs (AMD EPYC), summing to 2.0 min.", "BoltzTraP2, band interpolation and Boltzmann transport, 3 runs (12 atoms, 13 bands): from 5 s (119 irreducible k-points) to 8 s (302 irreducible k-points) on 4 vCPUs (AMD EPYC), summing to 20 s.", "Together these used 34 vCPU-minutes."]}}